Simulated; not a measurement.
{"formula": "Ag3ScSb3Se8", "space_group": "R-3m", "property": "Bader charges", "method": {"name": "r²SCAN, with Bader's analysis of the density", "program": "our DFT code", "known_error": "In our tests on over 100 crystals, our DFT code's and VASP's mean charges of an element differed by 0.01 e in the median, and by about 0.3 e at most, in perchlorates, where our DFT code's match a calculation with all the electrons."}, "notes": ["Sites are numbered by element in the order of the structure's list, and are given only where an element's atoms differ by 0.05 e or more.", "A Bader charge is not an oxidation state: in a salt it's usually smaller, and in an alloy it also counts how the atoms share the space.", "Our own script averages the atoms' charges, and gives any maximum of the density on a bond between two like atoms of a non-metal or metalloid to those atoms.", "Electrons between the atoms, as in an electride, count as an atom's unless the density has a maximum there.", "The values leave out spin–orbit coupling."], "structure": {"cell": {"a": 8.053, "c": 19.537}, "sites": [["Ag", "9d", 0.5, 0, 0.5], ["Sc", "3a", 0, 0, 0], ["Sb", "9e", 0.5, 0, 0], ["Se", "6c", 0, 0, 0.2475], ["Se", "18h", 0.1609, 0.8391, 0.0811]], "relaxed_in": "r²SCAN", "starting_structure": "a calculated one from the Alexandria database"}, "values": {"mean_charges_e": {"Ag": 0.41, "Sc": 1.81, "Sb": 1.02, "Se": -0.76}, "charges_of_unlike_sites_e": {"Se1": -0.66, "Se2": -0.8}, "mean_basin_volumes_Å3": {"Ag": 19.2, "Sc": 10.9, "Sb": 21.7, "Se": 28.9}}, "ground_state": {"method": "r²SCAN", "program": "our DFT code", "energy_above_hull_meV_per_atom": 20, "magnetic_order": "none"}, "run_times": {"this_property": ["Our DFT code, r²SCAN single point with Bader charges (15 atoms, 6×6×6 k-mesh): 41 s on 4 vCPUs (AMD EPYC)."]}}